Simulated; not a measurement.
{"formula": "AgF", "space_group": "Fm-3m", "property": "the optical frequencies, with the atoms that move in each", "method": {"name": "lattice dynamics at Γ, starting from the crystal as relaxed in r²SCAN+D3", "program": "our DFT code", "run_in": "r²SCAN+D3", "as_run": ["Our DFT code calculated the vibrations at Γ by perturbation theory in r²SCAN+D3, for the relaxed crystal."], "in_general": "The harmonic frequencies at the zone centre of the primitive cell are calculated in the ground state's own method and magnetic order, for a metal or an insulator. They leave out the longitudinal shift, anharmonicity and the rest of the zone, so they can't show that a crystal is stable. Against 15 or more crystals' measurements, r²SCAN's and HSE06's highest frequency was typically 2 or 3% off, more if soft. Our DFT code gives the force constants, or VASP the forces on displaced atoms, from which our own scripts take them. The scripts impose the crystal's symmetry and the acoustic sum rule, and find the modes."}, "notes": ["Our DFT code calculated the vibrations at Γ by perturbation theory in r²SCAN+D3, for the relaxed crystal."], "structure": {"cell": {"a": 4.893}, "sites": [["Ag", "4a", 0, 0, 0], ["F", "4b", 0.5, 0.5, 0.5]], "relaxed_in": "r²SCAN+D3", "starting_structure": "a measured one from the Crystallography Open Database"}, "values": {"lowest_optical_vibration_at_Γ_in_cm⁻¹": 202, "highest_vibration_at_Γ_without_the_longitudinal_shift_in_cm⁻¹": 202}, "notes_on_the_results": {"notes": ["Optical vibrations at Γ in cm⁻¹: 202 (×3). Its kinetic energy is 85% F and 15% Ag.", "Each element's frequency in cm⁻¹, if one of its atoms moved in every primitive cell, all in step, with the other atoms held, as a root mean square over sites and directions: Ag 78 and F 186. That leaves out the forces between an atom and its own copies, the nearest 3.5 Å away, so an atom that moved alone could be far faster. The root mean square of all the frequencies at Γ, with the three acoustic ones as zero, is 143 cm⁻¹."]}, "run_times": {"this_calculation": ["Our DFT code, r²SCAN+D3 DFPT Γ-point phonons with their ground state (2 atoms, 19×19×19 k-mesh): 43 s on 16 vCPUs (Intel Xeon)."]}}